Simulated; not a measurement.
{"formula": "Mg2SnS4", "space_group": "Pnma", "property": "point defect", "of": {"defect": "Tm on Mg's site", "site": ["Mg", "4c", 0.2306, 0.25, 0.4987]}, "method": {"name": "r²SCAN supercell at one k-point, searched from several starting structures in PBEsol, corrected for its size, and set against HSE06's band edges, with the 4f electrons of Tm held in the core, as many as Tm³⁺ has", "program": "VASP 6.6.1, with our DFT code for the band edges and the permittivity, and pydefect 0.10.1 for the correction", "known_error": "This sort of defect wasn't checked systematically, but donors' levels deeper than 0.1 eV were 0.4 eV from measured ones on average, and anion vacancies' 0.6 eV; any level at which the 4f shell of Tm gains or loses an electron is missing, and so is any charge that needs one; formation energies were 0.5 eV off for Schottky and Frenkel pairs, nearly all in halides, and a like calculation of neutral oxygen vacancies was 0.8 eV off."}, "notes": ["The 4f electrons of Tm are held in the core, so any band edge, level or trapping that they would bring is left out.", "The remaining notes are on the crystal's structure and ground state.", "The gap in r²SCAN is typically 20 to 30% too narrow, by our tests."], "caution": "Some of these results are doubtful; see the notes after them.", "structure": {"cell": {"a": 13.011, "b": 7.541, "c": 6.242}, "sites": [["Mg", "4a", 0, 0, 0], ["Mg", "4c", 0.2306, 0.25, 0.4987], ["Sn", "4c", 0.41, 0.25, 0.9247], ["S", "4c", 0.0752, 0.25, 0.7511], ["S", "4c", 0.4078, 0.25, 0.3036], ["S", "8d", 0.1683, 0.5041, 0.2428]], "relaxed_in": "r²SCAN", "starting_structure": "a calculated one from the Materials Project"}, "values": {"host_band_gap_eV": 3.24, "stable_charges": [1, 0], "further_charges_may_be_stable": true, "transition_levels": [{"charges": "+1/0", "above_valence_band_eV": null, "below_conduction_band_eV": null}], "formation_energy_with_fermi_level_at_valence_band_top_eV": {"+1": -1.48, "0": null, "-1": 4.19}, "formation_energy_with_fermi_level_in_mid_gap_eV": 0.14, "growth_for_these_energies": {"favours_the_defect": "most", "chemical_potentials_from_elements_at_0_K_eV": {"Tm": -5.3, "Mg": -2.86}, "in_equilibrium_with": ["the phases into which the crystal would decompose, in its place", "solid MgS from the Materials Project", "solid SnS₂ from the Materials Project", "solid Sn₂S₃ from the Materials Project", "solid Tm₂MgS₄ from the Materials Project"]}, "unpaired_electrons_outside_4f_shells": {"+1": 0, "0": 1}}, "ground_state": {"method": "r²SCAN", "program": "our DFT code", "energy_above_hull_meV_per_atom": 10, "magnetic_order": "none"}, "notes_on_the_results": {"notes": ["Charges from +1 to −1 were calculated, in a supercell of 56 atoms whose images lie 9.8 Å apart. There, at one mean-value k-point, away from Γ, VASP relaxed 13 defect structures with PBEsol, and then, with r²SCAN, the best at each charge that the defect held. A relaxation stops, often at its first step in the second functional, once it is predicted to gain under 4 meV more in the first or 8 meV in the second, and that gain is counted. One that runs out of steps may have up to 50 meV left. The size correction (after Kumagai and Oba) uses a static permittivity of 9.5 to 10.8 by axis. Of two sites it is on the one that is lowest at a charge of +1, by 0.16 eV in PBEsol. Its other charges were started only there, and on another site its levels may differ.", "Aligned by the mean electrostatic potential, HSE06's valence-band top lies 0.42 eV below r²SCAN's, and its conduction-band bottom 0.14 eV above r²SCAN's, whose gap is 2.69 eV with the supercell's settings. These values leave out spin–orbit coupling, which hardly changes the ground state's gap. Unless it is said below, a deep level stays put while those edges move, so its depth changes by that edge's shift.", "It isn't known whether the defect can turn negative.", "At a charge of +1, it has 6 S at 2.64 to 2.75 Å, where Mg had 6 S at 2.56 to 2.74 Å. At a charge of 0 the defect has the localised electron. 32% of its orbital is on one Sn, with 53% in all on four S nearby. The Sn's 4 bonds to S, of 2.35 to 2.42 Å, lengthen by between 0.12 and 0.17 Å.", "At a charge of −1 it or the atoms near it can rearrange, but the best such structure that was found misses being stable by 0.03 eV where it comes nearest: it has 6 S at 2.56 to 2.86 Å, where Mg had 6 S at 2.56 to 2.74 Å, and one Sn atom has moved 0.7 Å off its site.", "These energies put the crystal 10 meV per atom above its competing phases of other formulas, which is within the functional's error, so it is taken as level with them, which narrows the chemical potentials' range or fixes them.", "The following capture's numbers are only for information, and aren't settled, since the energy of one of its two charges isn't. At a charge of 0 the defect can capture a hole from the valence-band top, which frees 2.40 eV. The atoms then move, by 3.1 amu^½ Å in mass-weighted distance, and give 0.77 eV to phonons, so the emission peaks at 1.63 eV. Of that relaxation, 0.13 eV is the correction for the cell's size, mostly for the ions' polarisation beyond it. The motion and its forces are only those within the cell. By the forces that set off that motion, the phonons' mean energy is 34 meV, and so the Huang–Rhys factor is 23. That makes the band 0.38 eV wide at half its height in the cold, and 0.50 eV at 300 K. The two states' parabolas cross 0.86 eV up, which is the classical barrier to capture without light. Any error in HSE06's gap passes into these energies.", "At a charge of 0 the electron is loosely trapped. In our tests such ones came out up to 1.1 eV deeper than in HSE06, so that charge's energy and levels aren't settled.", "These numbers aren't settled, and are only for information. With the Fermi level at the valence-band top, the formation energy came out at 0.92 eV at a charge of 0. A localised carrier's energy is from an orbital of the distorted cell without it, and moves with its band edge from r²SCAN to HSE06. Counted from the valence-band top, the runs put the level (+1/0) at 2.40 eV.", "With the Fermi level less than 1.48 eV above the valence-band top its energy is below zero, so it would form until it had pushed the Fermi level back.", "Only the nearest neighbours are listed, so longer bonds may be left out. HSE06 often makes so wide a gap too narrow, by a few tenths of an eV or, in the widest, by over 2 eV, so levels may lie further from one edge or both than is given, and one just inside the true gap may be missed. The edges' error also passes into the formation energies of charged states, and of those with a shallow or localised carrier."]}, "run_times": {"this_property": ["Our DFT code, r²SCAN single point (28 atoms, 18 k-points): 11 s on 4 vCPUs (AMD EPYC).", "Our DFT code, HSE06 single point (28 atoms, 18 k-points): 98 s on 32 vCPUs (Intel Xeon).", "Our DFT code, r²SCAN single point with band energies (28 atoms, 32 k-points, bands at 4 k-points): 16 s on 4 vCPUs (AMD EPYC).", "Our DFT code, r²SCAN DFPT Γ-point phonons, permittivity and Born charges with their ground state (28 atoms, 24 k-points, further k-points of its own for the field's response): 2.8 min on 16 vCPUs (AMD EPYC).", "pydefect, finite-size charge corrections, 20 runs: 2 to 3 s each on 4 vCPUs, summing to 41 s.", "Its runs, timed or not, include those on the perfect crystal, and any on an element, but not those behind its hull of competing phases."]}}